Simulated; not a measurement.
{"formula": "BaZrS3", "space_group": "Pnma", "property": "the electronic and static permittivities, Born charges and optical vibrations at Γ", "method": {"name": "the dielectric response, starting from the crystal as relaxed in revPBE+D3", "program": "our DFT code", "run_in": "revPBE+D3", "as_run": ["Our DFT code calculated the response to a field and the vibrations at Γ by perturbation theory in revPBE+D3, for the relaxed crystal. The k-mesh may be coarse for the vibrations. It wasn't refined further, since a small error in their forces would change the static permittivity by under 4%."], "by_quantity": ["birefringence: revPBE+D3, of the electrons alone, at long wavelengths; in size", "refractive index: revPBE+D3, of the electrons alone, at long wavelengths"], "in_general": "Perturbation theory gives the electronic permittivity and, except in most magnets, the Born charges. Where it can't take the ground state's functional, another stands in. Harmonic vibrations give the ions' part. Against measurements, r²SCAN's electronic permittivity was typically 5% off (HSE06's 2%), at worst 31% high or 66% low, and the top frequency 3%. Across 120 crystals, r²SCAN's static permittivity was typically 4% off below 20, and 21% above. Our DFT code gives the electrons' response and force constants. A repeat uses VASP. Our own scripts take slopes where runs give only forces or Berry phases, impose symmetry and sum rules, find the modes, and apply Gonze and Lee's formulas.", "caveats": ["In our tests r²SCAN's ε∞ was 7% above measurement in GaAs, but 29% in Cu₂O, whose band edge has d states."]}, "notes": ["Our DFT code calculated the response to a field and the vibrations at Γ by perturbation theory in revPBE+D3, for the relaxed crystal. The k-mesh may be coarse for the vibrations. It wasn't refined further, since a small error in their forces would change the static permittivity by under 4%."], "caution": "Some of these results are doubtful; see the notes after them.", "structure": {"cell": {"a": 7.058, "b": 9.932, "c": 6.94}, "sites": [["Ba", "4c", 0.0516, 0.25, 0.4891], ["Zr", "4a", 0, 0, 0], ["S", "4c", 0.4959, 0.25, 0.5659], ["S", "8d", 0.207, 0.5342, 0.7066]], "relaxed_in": "revPBE+D3", "starting_structure": "a calculated one from the Materials Project"}, "values": {"electronic_permittivity": 9.51, "static_permittivity": 65.9, "refractive_index": 3.084, "birefringence": 0.036, "lowest_optical_vibration_at_Γ_in_cm⁻¹": 48, "highest_vibration_at_Γ_without_the_longitudinal_shift_in_cm⁻¹": 427, "highest_vibration_at_Γ_with_the_longitudinal_shift_in_cm⁻¹": 427}, "notes_on_the_results": {"notes": ["Electronic permittivity ε∞, with the ions held: 9.55 along a, 9.61 along b and 9.38 along c, with a mean of 9.51. Well below the gap and above the vibrations, the mean gives a refractive index of 3.084, and the birefringence is 0.036. In revPBE+D3, whose gaps are usually too narrow, the least direct gap is only 1.04 eV, so the index and the figures that follow from it may be too large. In our tests r²SCAN's ε∞ was 7% above measurement in GaAs, but 29% in Cu₂O, whose band edge has d states.", "Born charges in e, as means over directions: Ba +2.72 (principal values +2.48, +2.73 and +2.95), Zr +7.75, S1 −3.50 (principal values −6.30, −2.27 and −1.95), S2 −3.48 (principal values −6.19, −2.18 and −2.08).", "Static permittivity, with the ions free and the cell held: 58.5 along a, 73.4 along b and 65.6 along c, with a mean of 65.9. Of the 56.3 that the ions add to the mean, 8.72 comes from the vibration at 48 cm⁻¹ (kinetic energy 82% Zr), 8.67 from that at 68 cm⁻¹ (66% Zr and 27% Ba) and 7.64 from that at 117 cm⁻¹ (73% S and 23% Ba). The polar vibrations' mean frequency, weighted by what each adds and taken over inverse squares, is 80 cm⁻¹.", "Optical vibrations at Γ, without the longitudinal shift, run from 48 to 427 cm⁻¹, and number 57. The lowest one's kinetic energy is 82% Zr, and the highest one's 100% S. With the field that a long polar wave brings, the polar vibrations reach 399 cm⁻¹ at most, so the highest frequency is still the 427 of one that isn't polar."], "on_the_method": {"caveats": ["In revPBE+D3, whose gaps are usually too narrow, the least direct gap is only 1.04 eV, so the index and the figures that follow from it may be too large."]}}, "run_times": {"this_calculation": ["Our DFT code, revPBE+D3 DFPT Γ-point phonons, permittivity and Born charges with their ground state (20 atoms, 72 k-points, 245-point k-mesh for the density and further k-points of its own for the field's response): 7.9 min on 16 vCPUs (Intel Xeon)."]}}